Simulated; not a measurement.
{"formula": "K3MnPu2S6", "space_group": "C2/m", "property": "magnetic ground state among collinear orders", "method": {"name": "r²SCAN+rVV10", "program": "dft", "known_error": "On compounds of Ce, Yb and the actinides in our tests, it told rightly whether a magnet has a net moment or is an antiferromagnet in 29 of 41, and gave moments to 30 of 43 that have no magnetic order."}, "notes": ["The moments are spins alone, and a site's is that within a sphere whose radius is about 0.4 of its atom's shortest bond.", "A label such as S1 counts that element's sites, in the structure's order.", "The values with spin–orbit coupling rest on a further run, with no atom moved and the spins started along c. All the others leave it out. A small change in an actinide's spin doesn't show that the coupling matters little.", "The polarisation is averaged over about 0.1 eV.", "A partly filled 5f shell has several states in r²SCAN, and a calculation can end in one that is up to 0.1 eV per atom above the lowest, with another gap and another ranking of the magnetic orders.", "The moments on plutonium are the spins alone, without the orbital moment, which opposes the spin and is usually as large or larger. The real moments on plutonium, and their order, may be quite different, or they may vanish. With five 5f electrons plutonium's real moment is about 1 μB at most, and with six it is zero, so a larger spin here doesn't mean a larger real moment.", "Without a U, r²SCAN+rVV10 can turn an insulating sulfide or selenide with moments into a metal, as r²SCAN did GaV₄S₈ in our tests, though most such metals had no gap in HSE06 either.", "r²SCAN+rVV10 can give a metal moments that are too large, or that the real one lacks, and can choose the wrong order."], "caution": "Some of these results are doubtful; see the notes after them.", "structure": {"cell": {"a": 6.904, "b": 12.033, "c": 7.596, "beta": 107.82}, "sites": [["K", "2a", 0, 0, 0], ["K", "4g", 0, 0.3342, 0], ["Mn", "2d", 0, 0.5, 0.5], ["Pu", "4h", 0, 0.1668, 0.5], ["S", "4i", 0.2397, 0, 0.6999], ["S", "8j", 0.2294, 0.3374, 0.7006]], "relaxed_in": "r²SCAN+rVV10", "starting_structure": "a calculated one from the Alexandria database"}, "values": {"magnetic_order": "ferromagnetic", "kind_of_order_is_decided_in_this_method": false, "net_moment_μB_per_formula_unit": 14.0, "magnetisation_T": 0.54, "site_moments_μB": {"Mn": 4.43, "Pu": 4.42, "S1": -0.04, "S2": -0.04}, "spin_polarisation_at_fermi_level_percent": 100, "whole_band_gap_of_the_insulating_spin_eV": 3.1, "with_spin_orbit": {"sizes_of_spin_moments_μB": {"Mn": 4.43, "Pu": 4.23}, "net_spin_moment_μB_per_formula_unit": 13.69}, "without_it_on_the_same_k_points": {"sizes_of_spin_moments_μB": {"Mn": 4.43, "Pu": 4.43}, "net_spin_moment_μB_per_formula_unit": 14.0}, "list_of_orders_from_another_structure_or_filling": [{"order": "spins opposed in all of the Mn–Pu pairs at 3.99 Å, none at 4.02 Å and half at 7.58 Å", "energy_meV_per_magnetic_atom": -6.4}, {"order": "spins opposed in half of the Mn–Pu pairs at 3.99 Å, all at 4.02 Å and half at 7.58 Å", "energy_meV_per_magnetic_atom": -2.2}, {"order": "parallel spins", "energy_meV_per_magnetic_atom": 0}, {"order": "spins opposed in none of the Mn–Pu pairs at 3.99 Å, none at 4.02 Å and all at 7.58 Å", "energy_meV_per_magnetic_atom": 0.2}, {"order": "Mn opposed to Pu (spins opposed in all of the Mn–Pu pairs at 3.99 Å, all at 4.02 Å and all at 7.58 Å)", "energy_meV_per_magnetic_atom": 4.4}]}, "ground_state": {"method": "r²SCAN+rVV10", "program": "dft", "energy_above_hull_meV_per_atom": 17}, "notes_on_the_results": {"notes": ["By their coarse meshes of k-points, the list's energies can be several meV off.", "The runs in the list of orders had another structure, spin state or filling of the orbitals than the ground state, so their energies don't measure the coupling of its spins.", "The magnetic order is undecided, since the lowest states are too close to rank with confidence. One of them has a net moment of 4.0 μB per formula unit, and the values are for another.", "This is the lowest state found from 12 collinear starts. The list's distances and energies, per Mn or Pu atom, are from rougher runs with fewer k-points, on the structure to which parallel spins first relaxed. With the two compared states relaxed and with the full k-points, the best other state, with Mn opposed to Pu, lies 0.2 meV per Mn or Pu atom higher. The list leaves out further states, from +4.2 up.", "Parallel spins gain 26 meV per Mn or Pu atom by a distortion that changes the crystal's symmetry, to which an opposed order led, and the comparison allows for that. Much of that gain may come from another filling of the f orbitals, and not from the atoms' moves.", "A distortion to a lower symmetry shifts atoms by up to 0.02 Å, which is averaged out in the structure that is given.", "The ground state's Fermi level lies about 0.2 eV above a gap of about 0.3 eV, with 1 electron between them for every 12 atoms. It is a half-metal, with its gap in the minority spin. r²SCAN puts the filled 5f levels of plutonium too high and the empty ones too low, which can close a gap, and then makes its magnetic order and spin polarisation unreliable.", "Spin–orbit coupling takes the ground state's density of states at the Fermi level from 0.27 to 0.51 per eV per atom. So large a change may come from a sharp peak, and is then unreliable."]}}